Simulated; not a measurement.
{"formula": "KTl2PuF6", "space_group": "C2/m", "property": "band gap", "method": {"name": "HSE06, without phonons or spin–orbit coupling", "program": "dft", "known_error": "We have no test on such magnets, and in our tests on four magnetic dioxides of actinides HSE06 missed the measured gap by 0.3 eV on average."}, "notes": ["The least direct gap is taken within one spin.", "Spin–orbit coupling, which is left out, may narrow this gap.", "In our tests on 202 insulators with thallium, it took 0.15 eV off the gap in the median, and up to 1.0.", "HSE06 with spin–orbit coupling isn't set up here for magnets.", "Coordinates of k are in the reciprocal axes of the conventional cell.", "The remaining notes are on the crystal's structure and ground state.", "A partly filled 5f shell has several states in r²SCAN, and a calculation can end in one that is up to 0.1 eV per atom above the lowest, with another gap and another ranking of the magnetic orders.", "r²SCAN puts the filled 5f levels of plutonium too high and the empty ones too low, so the real gap may be much wider than r²SCAN's, as it was by 1.5 to 2 eV in our tests of three dioxides.", "r²SCAN can choose the wrong magnetic order, or give one to a crystal that really has none."], "caution": "The crystal's structure or ground state is in some doubt; see the notes after the results.", "structure": {"cell": {"a": 11.65, "b": 6.422, "c": 6.81, "beta": 126.35}, "sites": [["K", "2a", 0, 0, 0], ["Tl", "4i", 0.2548, 0, 0.7237], ["Pu", "2d", 0, 0.5, 0.5], ["F", "4i", 0.2699, 0, 0.1701], ["F", "8j", 0.0785, 0.2639, 0.3487]], "relaxed_in": "r²SCAN", "starting_structure": "a calculated one from the Alexandria database"}, "values": {"band_gap_eV": 2.11, "gap_type": "indirect", "valence_top_at": "Γ", "conduction_bottom_at": "zone-boundary point k = (1, 0, 0)", "least_direct_gap_eV": 2.16, "least_direct_gap_at": "zone-boundary point k = (1, 0, 0)", "band_gap_with_spin_orbit_eV": null}, "ground_state": {"method": "r²SCAN", "program": "dft", "energy_above_hull_meV_per_atom": 72, "band_gap_eV": 0.29, "band_gap_with_spin_orbit_eV": 0.0, "magnetic_order": "ferromagnetic", "kind_of_order_is_decided_in_this_method": false}, "notes_on_the_results": {"notes": ["Both edges belong to the majority spin.", "The remaining notes are on the crystal's structure and ground state.", "The ground state's moments on plutonium are the spins alone, without the orbital moments that spin–orbit coupling brings. The real moments on plutonium, and their order, may be quite different, or they may vanish.", "The magnetic order is undecided, since the lowest states are too close to rank with confidence.", "The gap depends on the order: in r²SCAN and on the same k-points, another state, with opposed spins and no net moment, has a gap that is 0.06 eV wider."]}, "run_times": {"this_property": ["HSE06 single point with band energies, 2 runs (10 atoms, 36 k-points, bands at 3 k-points, spin-polarised): 1.9 to 2.4 min each on 16 vCPUs.", "PBEsol+U single point, 2 runs (10 atoms, 16 k-points, spin-polarised): 14 to 28 s each on 4 vCPUs (Intel Xeon).", "PBEsol+U search for the lowest filling of the orbitals (10 atoms, 16 k-points, spin-polarised, light settings): 50 s on 4 vCPUs (Intel Xeon).", "Together these used 75 vCPU-minutes."]}}